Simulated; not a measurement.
{"material": "amorphous Sc₀.₇Tb₀.₃O₁.₅ on SiGe", "family": "amorphous insulators on silicon, germanium and other cubic channels", "design": {"channel": "SiGe", "host": "Sc", "guest": "Tb", "share": 0.3, "nitrogen": 0}, "what": "one cell of amorphous Sc₀.₇Tb₀.₃O₁.₅", "formula": "Sc28Tb12O60", "method": "Quenched from the melt with the learned potential PET-MAD, which also gave the vibrations, and relaxed with its cell in r²SCAN (our DFT code). The gap with vibrations is from one snapshot, so its difference from the gap at rest is noisy. A gap is at Γ. It passes over one filled level for every 20 anions, and up to as many empty ones that are spread over fewer than ten atoms. Our DFT code is version 0.2.0, and VASP is version 6.6.1, in our patched build r10. PET-MAD gives forces in two ways, as the gradient of its energy and by a quicker direct prediction, which needn't agree with it. This cell was quenched with the gradient, and the glasses in the method's own check against measurements with the direct forces. The optical permittivity is from r²SCAN in VASP.", "check_against_measurements": {"summary": "This method failed its check, against internal photoemission from one group on 12 channels and photoemission from seven groups on silicon. Between channels, a change in the insulator's conduction edge over the channel's valence edge was 0.68 eV off (root mean square), where 0.5 was allowed and predicting no change gives 0.70. A change of insulator was 0.69 eV off for electrons, against 0.64, and 0.87 for holes, against 0.92. Without silica, both were about twice as far off as predicting no change. Against internal photoemission, the conduction edges of insulators other than silica lay 0.5 eV too low on silicon, on average, and 0.5 eV too high on germanium. Barriers for holes were 0.7 eV too high on average, and Al₂O₃'s and HfO₂'s on silicon 0.9 to 2.3 eV too high. Nine of the alloy channels weren't compared, SiGe among them. The channel's gap, which the barrier for electrons subtracts, is unchecked, as are the density, the permittivity and the bonds.", "properties": {}}, "known_limit": "Where our DFT code holds a lanthanide's 4f shell in the core, it uses pslibrary's PAW files with an added f projector. That projector was set by agreement with VASP, so a repeat in VASP isn't wholly independent.", "caveats": ["The learned potential treated Tb as Y. DFT has Tb with its 4f shell in the core, so the edges leave out any 4f levels.", "By our own rule, a cell is partly crystallised if its cations' strongest Bragg peak is over half a perfect crystal's. Glassy ones have 0.15 to 0.4 of it, and some lie between.", "The hybrid's gaps of these glasses can miss those of real films by about 2 eV either way. Silica's is 9.9 eV against a measured 8.9 (Afanas'ev and Stesmans, 2000)."], "quench_ps": 14.1, "partly_crystallised": false, "density_g_cm3": 5.019, "optical_permittivity_zz": 4.011, "gap_ev": {"r2scan": 4.142, "hse06": 5.155, "dielectric_dependent_pbe0": 5.896, "dielectric_dependent_pbe0_with_vibrations": 5.58}, "cations": {"Sc": {"anions_around": 5.571, "median_bond_angstrom": 2.097}, "Tb": {"anions_around": 6.417, "median_bond_angstrom": 2.303}}, "largest_force_left_ev_angstrom": 0.028, "structure_from_learned_potential": {"lattice_angstrom": [[11.083, 0.0, 0.0], [0.0, 11.083, 0.0], [0.0, 0.0, 11.083]], "sites_fractional": [["Sc", 0.704, 0.7644, 0.5059], ["Sc", 0.0415, 0.6661, 0.5058], ["Sc", 0.6099, 0.0587, 0.775], ["Tb", 0.268, 0.2065, 0.7194], ["Sc", 0.7182, 0.0989, 0.027], ["O", 0.0943, 0.1128, 0.2684], ["O", 0.2762, 0.5522, 0.8861], ["Sc", 0.2896, 0.5006, 0.4902], ["O", 0.0672, 0.7831, 0.6806], ["O", 0.3789, 0.6766, 0.4166], ["O", 0.7064, 0.1106, 0.6235], ["O", 0.9432, 0.8165, 0.9174], ["O", 0.6375, 0.3785, 0.6945], ["Sc", 0.1603, 0.1505, 0.1011], ["O", 0.9608, 0.0529, 0.4784], ["O", 0.567, 0.0658, 0.1277], ["O", 0.5866, 0.6643, 0.6236], ["O", 0.7708, 0.4822, 0.2214], ["Tb", 0.6576, 0.5769, 0.0205], ["O", 0.5424, 0.9017, 0.6869], ["Tb", 0.9027, 0.3844, 0.0952], ["O", 0.7069, 0.3942, 0.4565], ["Sc", 0.5093, 0.7137, 0.278], ["O", 0.7205, 0.7216, 0.8847], ["Sc", 0.5667, 0.4826, 0.565], ["O", 0.2128, 0.017, 0.7632], ["Sc", 0.9789, 0.1918, 0.8693], ["Sc", 0.4335, 0.9613, 0.0732], ["O", 0.2876, 0.2963, 0.1694], ["O", 0.2306, 0.3497, 0.4039], ["O", 0.4803, 0.1214, 0.389], ["O", 0.9017, 0.572, 0.6076], ["O", 0.0708, 0.829, 0.1825], ["Tb", 0.653, 0.9669, 0.2803], ["O", 0.0693, 0.2817, 0.0117], ["Sc", 0.3967, 0.2734, 0.3299], ["Sc", 0.4813, 0.0279, 0.534], ["Tb", 0.0487, 0.6933, 0.0444], ["O", 0.3341, 0.9246, 0.5545], ["O", 0.6482, 0.635, 0.3805], ["Sc", 0.0002, 0.433, 0.6773], ["O", 0.5028, 0.6254, 0.8981], ["O", 0.7989, 0.4702, 0.9472], ["O", 0.3847, 0.8257, 0.1832], ["O", 0.4001, 0.4671, 0.6454], ["Sc", 0.4344, 0.7674, 0.5569], ["Sc", 0.3631, 0.9233, 0.7623], ["Sc", 0.5703, 0.7538, 0.7956], ["O", 0.7182, 0.9736, 0.9009], ["O", 0.8057, 0.8319, 0.6372], ["Sc", 0.4297, 0.4659, 0.8272], ["O", 0.4536, 0.8716, 0.9175], ["O", 0.4615, 0.4294, 0.4159], ["Sc", 0.8562, 0.0035, 0.6169], ["O", 0.5604, 0.8693, 0.4414], ["O", 0.152, 0.5445, 0.6116], ["O", 0.848, 0.6889, 0.0978], ["O", 0.9186, 0.6225, 0.3739], ["O", 0.0559, 0.0565, 0.9778], ["Sc", 0.0761, 0.9285, 0.8614], ["Sc", 0.6023, 0.4508, 0.2915], ["Tb", 0.887, 0.6951, 0.765], ["O", 0.559, 0.4086, 0.951], ["O", 0.6009, 0.1817, 0.9047], ["O", 0.8303, 0.2305, 0.9831], ["O", 0.7996, 0.8512, 0.3681], ["Sc", 0.7116, 0.3382, 0.8653], ["Tb", 0.4491, 0.2579, 0.038], ["Sc", 0.7924, 0.6847, 0.2653], ["Tb", 0.2201, 0.7596, 0.2933], ["O", 0.0567, 0.4983, 0.0678], ["O", 0.3277, 0.3216, 0.8812], ["O", 0.3222, 0.0887, 0.0392], ["O", 0.2306, 0.6301, 0.1441], ["O", 0.0378, 0.558, 0.8264], ["O", 0.161, 0.5883, 0.3814], ["O", 0.8627, 0.305, 0.7505], ["O", 0.9727, 0.041, 0.7436], ["O", 0.0923, 0.8338, 0.4309], ["Sc", 0.7917, 0.8416, 0.0137], ["Sc", 0.7673, 0.2884, 0.5976], ["Sc", 0.1867, 0.6611, 0.7593], ["Tb", 0.351, 0.6965, 0.0056], ["O", 0.4412, 0.1045, 0.7026], ["O", 0.9933, 0.3601, 0.2832], ["O", 0.9453, 0.3308, 0.5217], ["O", 0.1853, 0.157, 0.5473], ["O", 0.1913, 0.7848, 0.9157], ["O", 0.6413, 0.8002, 0.174], ["Sc", 0.8752, 0.449, 0.392], ["Sc", 0.0751, 0.2258, 0.4192], ["O", 0.533, 0.3092, 0.2126], ["Sc", 0.1509, 0.4201, 0.9179], ["Tb", 0.1685, 0.4535, 0.23], ["Tb", 0.9727, 0.9521, 0.2938], ["Tb", 0.133, 0.9674, 0.5737], ["O", 0.3523, 0.7439, 0.7169], ["O", 0.1025, 0.3088, 0.7757], ["O", 0.5186, 0.5746, 0.1719], ["O", 0.8105, 0.9908, 0.1519]]}, "structure_after_r2scan": {"lattice_angstrom": [[11.164, 0.042, -0.029], [0.042, 11.135, 0.051], [-0.029, 0.051, 10.981]], "sites_fractional": [["Sc", 0.7008, 0.7671, 0.5085], ["Sc", 0.0415, 0.6662, 0.5051], ["Sc", 0.6075, 0.06, 0.7683], ["Tb", 0.266, 0.2022, 0.7226], ["Sc", 0.7167, 0.0976, 0.0212], ["O", 0.0933, 0.1142, 0.2689], ["O", 0.2769, 0.5518, 0.8898], ["Sc", 0.2922, 0.5005, 0.4921], ["O", 0.0645, 0.7798, 0.6807], ["O", 0.382, 0.671, 0.4187], ["O", 0.7112, 0.1125, 0.6241], ["O", 0.9422, 0.8184, 0.917], ["O", 0.6421, 0.3806, 0.6921], ["Sc", 0.1623, 0.1521, 0.1018], ["O", 0.9592, 0.0547, 0.478], ["O", 0.5654, 0.0672, 0.1213], ["O", 0.5889, 0.6665, 0.6272], ["O", 0.7684, 0.4865, 0.2192], ["Tb", 0.6582, 0.576, 0.0237], ["O", 0.5387, 0.9007, 0.682], ["Tb", 0.9041, 0.3849, 0.0952], ["O", 0.7091, 0.394, 0.4539], ["Sc", 0.5096, 0.7141, 0.2815], ["O", 0.7211, 0.7214, 0.8881], ["Sc", 0.5704, 0.4869, 0.5633], ["O", 0.2124, 0.0136, 0.7643], ["Sc", 0.9786, 0.1926, 0.8699], ["Sc", 0.4326, 0.9617, 0.0718], ["O", 0.2885, 0.2964, 0.1686], ["O", 0.2333, 0.3495, 0.4067], ["O", 0.4777, 0.1177, 0.383], ["O", 0.9027, 0.5704, 0.6043], ["O", 0.0755, 0.8341, 0.1808], ["Tb", 0.6505, 0.9675, 0.2793], ["O", 0.0685, 0.2819, 0.0119], ["Sc", 0.3969, 0.2742, 0.3298], ["Sc", 0.4698, 0.021, 0.5278], ["Tb", 0.0498, 0.6942, 0.047], ["O", 0.3274, 0.917, 0.5494], ["O", 0.6492, 0.6334, 0.3855], ["Sc", 0.002, 0.4321, 0.6769], ["O", 0.504, 0.6264, 0.8978], ["O", 0.8004, 0.4723, 0.9439], ["O", 0.3862, 0.8275, 0.1855], ["O", 0.4061, 0.4782, 0.6457], ["Sc", 0.4332, 0.762, 0.5602], ["Sc", 0.3619, 0.9201, 0.7617], ["Sc", 0.5727, 0.7568, 0.7982], ["O", 0.7134, 0.9719, 0.8958], ["O", 0.804, 0.832, 0.6398], ["Sc", 0.4301, 0.4686, 0.8285], ["O", 0.4533, 0.8705, 0.917], ["O", 0.4634, 0.4266, 0.4174], ["Sc", 0.856, 0.0021, 0.6176], ["O", 0.5551, 0.8657, 0.4383], ["O", 0.1535, 0.5423, 0.614], ["O", 0.8517, 0.6925, 0.1008], ["O", 0.9218, 0.6231, 0.3702], ["O", 0.0581, 0.0581, 0.9792], ["Sc", 0.0757, 0.9287, 0.8645], ["Sc", 0.6019, 0.4495, 0.2919], ["Tb", 0.8867, 0.6916, 0.7667], ["O", 0.5611, 0.409, 0.9519], ["O", 0.6024, 0.1835, 0.8975], ["O", 0.8297, 0.2299, 0.984], ["O", 0.7968, 0.8519, 0.3699], ["Sc", 0.7126, 0.3396, 0.8642], ["Tb", 0.4518, 0.2554, 0.0372], ["Sc", 0.7909, 0.6858, 0.2673], ["Tb", 0.2222, 0.763, 0.2967], ["O", 0.0584, 0.4973, 0.0681], ["O", 0.3289, 0.3232, 0.8799], ["O", 0.3218, 0.0892, 0.035], ["O", 0.2299, 0.6323, 0.1476], ["O", 0.0394, 0.556, 0.8271], ["O", 0.1633, 0.5907, 0.3844], ["O", 0.8648, 0.3057, 0.7515], ["O", 0.9744, 0.0403, 0.743], ["O", 0.0864, 0.8335, 0.4304], ["Sc", 0.7916, 0.8418, 0.0131], ["Sc", 0.7705, 0.2883, 0.5971], ["Sc", 0.1856, 0.6601, 0.7602], ["Tb", 0.3522, 0.6971, 0.0074], ["O", 0.4375, 0.1001, 0.6974], ["O", 0.9942, 0.3627, 0.2854], ["O", 0.9462, 0.3314, 0.5224], ["O", 0.1852, 0.1551, 0.5468], ["O", 0.1904, 0.784, 0.9159], ["O", 0.6409, 0.7991, 0.1753], ["Sc", 0.8755, 0.4517, 0.3932], ["Sc", 0.0742, 0.2261, 0.4196], ["O", 0.5337, 0.3092, 0.2133], ["Sc", 0.1525, 0.4197, 0.9186], ["Tb", 0.1698, 0.4547, 0.2325], ["Tb", 0.9705, 0.9533, 0.2914], ["Tb", 0.1285, 0.9665, 0.5746], ["O", 0.3496, 0.7425, 0.7192], ["O", 0.1022, 0.3081, 0.777], ["O", 0.5162, 0.5758, 0.1747], ["O", 0.8077, 0.9889, 0.1483]]}, "run_times": ["r²SCAN and HSE06 on the channel's crystal in our DFT code (8 atoms): 40 s on 16 vCPUs (AMD EPYC).", "melt and quench of the insulator on the channel with PET-MAD, 10 runs (229 atoms): 654 to 1,283 s each on 16 vCPUs (AMD EPYC, Intel Xeon).", "r²SCAN relaxation of the stack in our DFT code, 10 runs (229 atoms): 220 to 817 s each on 16 vCPUs (AMD EPYC, Intel Xeon).", "melt, quench and vibrations of the glass with PET-MAD, on its energy's gradient, 6 runs (100 atoms): 3,199 to 3,468 s each on 4 vCPUs (AMD EPYC).", "r²SCAN relaxation of the glass in our DFT code, 6 runs (100 atoms): 87 to 298 s each on 16 vCPUs (AMD EPYC).", "levels of the glass in our DFT code, once with HSE06 and twice with dielectric-dependent PBE0, 6 runs (100 atoms): 228 to 410 s each on 16 vCPUs (AMD EPYC, Intel Xeon)."]}